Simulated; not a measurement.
{"guest": "Ir", "face": "tetragonal MoSi₂(112)", "about": "Ir in place of Si, from the face inwards. That bears on whether it gathers at the face of a growing film of MoSi2, or is buried in it. The face was cut from the crystal with a = 3.22, c = 7.87 Å, with Si outermost. Its outer atoms shift off their symmetric places, in patterns that lie within 0.02 eV a cell of one another.", "method": "Plane-wave PAW DFT in VASP 6.6.1, with its usual datasets at 450 eV. rev-vdW-DF2 made the structures, from the proposals of the learned potential PET-MAD. RPBE, BEEF-vdW and r²SCAN+rVV10 are single points on those, with all lengths scaled to each one's own lattice. The face is an ideal one, in a small cell with no other defect, and energies are electronic unless they say otherwise. The slab is Mo20Si48, 10.3 Å thick with its lowest 20 atoms held, in a cell of 0.83 nm² by 24 Å. Its k-mesh is 3×2 shifted for structures and 4×4 shifted for energies, which are extrapolated from a Gaussian smearing of 0.2 eV, and have a dipole correction. The slab's runs have no spin, and each state was tested for a magnet from one start in rev-vdW-DF2. As the clean slab relaxed, an atom moved by 0.34 Å from the ideal cut. Against rev-vdW-DF2's, lengths are +0.5% in RPBE, +0.0% in BEEF-vdW, -0.5% in r²SCAN+rVV10. The guest is counted from solid Ir, and the atom that it replaces from solid Si, which needn't be in equilibrium with this compound.", "search": "One Si atom was replaced in each of 4 of its planes. At each site, PET-MAD relaxed 32 starts up to 1.5 Å off the site, and DFT the lowest one or two that stayed within 2.4 Å of it and left the other atoms on theirs. Any structure in which whole planes of the film had slid was set aside, even if lower, since these values are for the unfaulted film. The guest may be lower between the atoms, on top of the face, or where a neighbour has filled the site, none of which is sought here, and nor is any barrier.", "known_errors": ["Our check against measurements, mostly quoted ones, had only lone atoms in pure metals, with no halogen and only two on a lattice site. It added the interstitials' zero-point energies. For the deepest H's energy against the enthalpy of solution in the bulk, in 14 cases (H), rev-vdW-DF2 was off by a mean 0.11 eV (24% of their mean size), and by 21% in the changes between them, which met our mark. The first figure is 42% in RPBE, 52% in BEEF-vdW and 23% in r²SCAN+rVV10. For the face's state against the deepest, beside the enthalpy of segregation, in 15 cases (C, S, Si and H), rev-vdW-DF2 was off by a mean 0.29 eV (23% of their mean size), and by 56% in the changes between them, which missed our mark. The first figure is 25% in RPBE, 25% in BEEF-vdW and 30% in r²SCAN+rVV10. Those on a lattice site were off by 0.70 eV (50%) and 0.75 eV (79%), against measurements that we had marked beforehand as weak.", "In random samples, the differences between a case's states and tops moved by a mean 0.01 eV (1% of their mean size) and at most 0.10 eV, in 174 cases, with two more k-points each way in rev-vdW-DF2. Lone atoms' formation energies then moved by a mean 0.01 eV (1% of their mean size) and at most 0.14 eV, in 171 cases. The Bader charges' grid wasn't tested.", "Our DFT code, a second code with its own datasets, differed on the energies between states and tops by a mean 0.02 eV (1% of their mean size) and at most 0.14 eV, in 122 cases, and in r²SCAN+rVV10 by a mean 0.02 eV (1% of their mean size) and at most 0.15 eV, in 122 cases. It didn't repeat the formation energies.", "On lattice sites, a larger slab moved those differences in rev-vdW-DF2 by a mean 0.11 eV (13% of their mean size) and at most 0.53 eV, in 18 cases, and the formation energies by a mean 0.09 eV (5% of their mean size) and at most 0.59 eV, in 20 cases.", "Between the atoms, a larger slab moved those differences in rev-vdW-DF2 by a mean 0.08 eV (4% of their mean size) and at most 0.37 eV, in 9 cases, and the formation energies by a mean 0.05 eV (4% of their mean size) and at most 0.20 eV, in 9 cases.", "With three times the starts, on the same potential, 1 of 119 states and 1 of 15 tops were new or over 0.05 eV lower."], "sites": [{"site_under_the_outermost_atoms_Å": 0.0, "the_guest_lies": "beside or over the vacancy, rather than in it", "formation_energy_eV": {"rev-vdW-DF2": 1.22, "RPBE": 0.99, "BEEF-vdW": 1.03, "r²SCAN+rVV10": 1.24, "range": "0.25 eV, 22% of their mean size", "signs": "agree"}, "energy_over_that_at_4.4_Å_eV": {"rev-vdW-DF2": -1.41, "RPBE": -1.57, "BEEF-vdW": -1.6, "r²SCAN+rVV10": -1.66, "range": "0.25 eV, 16% of their mean size", "signs": "agree"}, "in_rev-vdW-DF2": {"move_off_the_site_Å": 0.83, "height_over_the_clean_face's_outermost_atoms_Å": -0.03, "nearest_neighbours_Å": {"Si": [2.35, 2.44, 2.47, 2.51], "Mo": [2.56, 2.84]}, "bader_charge_e": -1.23, "largest_move_of_a_film_atom_Å": 0.85, "it_and_its_neighbours_Å": "Ir 0.00 0.00 -0.03; Si 1.68 1.61 -0.33; Si -2.23 0.97 -0.19; Si -0.60 0.19 -2.42; Si 1.72 -0.92 -1.60; Mo -0.64 -2.18 -1.20; Mo -0.58 2.54 -1.17"}}, {"site_under_the_outermost_atoms_Å": 0.5, "the_guest_lies": "in the site", "formation_energy_eV": {"rev-vdW-DF2": 0.48, "RPBE": 0.29, "BEEF-vdW": 0.34, "r²SCAN+rVV10": 0.49, "range": "0.20 eV, 50% of their mean size", "signs": "agree"}, "energy_over_that_at_4.4_Å_eV": {"rev-vdW-DF2": -2.15, "RPBE": -2.27, "BEEF-vdW": -2.29, "r²SCAN+rVV10": -2.41, "range": "0.26 eV, 11% of their mean size", "signs": "agree"}, "in_rev-vdW-DF2": {"move_off_the_site_Å": 0.33, "height_over_the_clean_face's_outermost_atoms_Å": -0.15, "nearest_neighbours_Å": {"Si": [2.34, 2.34, 2.52, 2.62], "Mo": [2.75, 2.75, 2.89]}, "bader_charge_e": -1.2, "largest_move_of_a_film_atom_Å": 0.54, "it_and_its_neighbours_Å": "Ir 0.00 0.00 -0.15; Si 1.94 -1.30 0.02; Si -1.94 -1.31 0.02; Si 0.00 2.13 -1.50; Si 0.00 -2.22 -1.54; Mo -2.33 1.02 -1.19; Mo 2.33 1.02 -1.19; Mo 0.00 -0.05 -3.04"}}, {"site_under_the_outermost_atoms_Å": 2.5, "the_guest_lies": "in the site", "formation_energy_eV": {"rev-vdW-DF2": 1.77, "RPBE": 1.72, "BEEF-vdW": 1.79, "r²SCAN+rVV10": 1.96, "range": "0.24 eV, 13% of their mean size", "signs": "agree"}, "energy_over_that_at_4.4_Å_eV": {"rev-vdW-DF2": -0.85, "RPBE": -0.84, "BEEF-vdW": -0.85, "r²SCAN+rVV10": -0.95, "range": "0.11 eV, 13% of their mean size", "signs": "agree"}, "in_rev-vdW-DF2": {"move_off_the_site_Å": 0.34, "height_over_the_clean_face's_outermost_atoms_Å": -2.19, "nearest_neighbours_Å": {"Si": [2.46, 2.51, 2.54, 2.56, 2.84], "Mo": [2.53, 2.66, 2.77, 2.78, 2.84]}, "bader_charge_e": -1.1, "largest_move_of_a_film_atom_Å": 0.35, "it_and_its_neighbours_Å": "Ir 0.00 0.00 -2.19; Si -0.50 0.12 0.22; Si 2.25 -0.97 -1.67; Mo -0.02 -2.25 -1.03; Si -0.01 -2.07 -3.66; Si -2.31 -0.94 -1.62; Mo -0.01 2.45 -1.17; Mo 2.25 1.35 -3.07; Mo -2.27 1.34 -3.06; Si -0.01 2.41 -3.70; Mo -0.01 0.19 -5.03"}}, {"site_under_the_outermost_atoms_Å": 4.4, "the_guest_lies": "in the site", "formation_energy_eV": {"rev-vdW-DF2": 2.62, "RPBE": 2.56, "BEEF-vdW": 2.64, "r²SCAN+rVV10": 2.9, "range": "0.34 eV, 13% of their mean size", "signs": "agree"}, "in_rev-vdW-DF2": {"move_off_the_site_Å": 0.27, "height_over_the_clean_face's_outermost_atoms_Å": -4.12, "nearest_neighbours_Å": {"Si": [2.53, 2.54, 2.61, 2.63, 2.81, 3.05, 3.06], "Mo": [2.55, 2.66, 2.76, 2.77, 2.85]}, "bader_charge_e": -0.99, "largest_move_of_a_film_atom_Å": 0.16, "it_and_its_neighbours_Å": "Ir 0.00 0.00 -4.12; Si 2.27 -1.04 -3.71; Si -2.28 -1.04 -3.70; Mo -0.02 -2.28 -2.99; Si -0.01 -2.12 -5.64; Si -0.03 0.09 -1.49; Mo -0.01 2.45 -3.09; Mo 2.27 1.27 -5.05; Mo -2.29 1.26 -5.04; Si -0.01 2.35 -5.67; Mo -0.01 0.13 -6.97; Si 2.27 1.23 -2.49; Si -2.28 1.22 -2.48"}}], "doubts": ["Some of these results are doubtful; see the notes after them."], "notes_on_the_results": {"doubts": ["The state at 0.0 Å has a whole plane of the film shifted sideways by 0.3 Å, so its energy may depend on the slab's size.", "The state at 0.5 Å isn't the lowest that was found. A structure with one of the film's atoms moved by over 1.5 Å lies 0.42 eV lower, in rev-vdW-DF2 on the structures' mesh, and such structures weren't sought for themselves."]}, "run_times": ["rev-vdW-DF2 single points on a crystal at several volumes in VASP, 3 runs (1 to 3 atoms): 359 to 444 s each on 16 vCPUs (AMD EPYC).", "RPBE single points on a crystal at several volumes in VASP, 3 runs (1 to 3 atoms): 23 to 72 s each on 16 vCPUs (AMD EPYC).", "BEEF-vdW single points on a crystal at several volumes in VASP, 3 runs (1 to 3 atoms): 226 to 454 s each on 16 vCPUs (AMD EPYC, Intel Xeon).", "r²SCAN+rVV10 single points on a crystal at several volumes in VASP, 3 runs (1 to 3 atoms): 80 to 568 s each on 16 vCPUs (AMD EPYC).", "a search with the learned potential PET-MAD, 5 runs (68 atoms): 70 to 115 s each on 16 vCPUs (AMD EPYC).", "rev-vdW-DF2 relaxation of a slab in VASP, with the learned potential PET-MAD choosing the steps, 10 runs (68 atoms): 604 to 2,036 s each on 16 vCPUs (AMD EPYC, Intel Xeon).", "rev-vdW-DF2 single point on a slab in VASP, with Bader's charges by critic2, 7 runs (68 atoms): 452 to 838 s each on 16 vCPUs (AMD EPYC, Intel Xeon).", "RPBE, BEEF-vdW and r²SCAN+rVV10 single points on a slab in VASP, 5 runs (68 atoms): 1,685 to 4,540 s each on 16 vCPUs (AMD EPYC, Intel Xeon).", "rev-vdW-DF2 test for spin in VASP, 5 runs (68 atoms): 903 to 1,332 s each on 16 vCPUs (AMD EPYC, Intel Xeon)."]}